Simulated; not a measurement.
{"formula": "Sr2CaSbO6", "space_group": "P2_1/c", "property": "Bader charges", "method": {"name": "r²SCAN, with Bader's analysis of the density", "program": "our DFT code", "known_error": "In our tests on over 100 crystals, our DFT code's and VASP's mean charges of an element differed by 0.01 e in the median, and by about 0.3 e at most, in perchlorates, where our DFT code's match a calculation with all the electrons."}, "notes": ["Sites are numbered by element in the order of the structure's list, and are given only where an element's atoms differ by 0.05 e or more.", "A Bader charge is not an oxidation state: in a salt it's usually smaller, and in an alloy it also counts how the atoms share the space.", "Our own script averages the atoms' charges, and gives any maximum of the density on a bond between two like atoms of a non-metal or metalloid to those atoms.", "Electrons between the atoms, as in an electride, count as an atom's unless the density has a maximum there.", "The values leave out spin–orbit coupling.", "The remaining notes are on the crystal's structure and ground state.", "r²SCAN can give a metal moments that are too large, or that the real one lacks, and can choose the wrong order."], "caution": "The crystal's structure or ground state is in some doubt; see the notes after the results.", "structure": {"cell": {"a": 5.819, "b": 5.956, "c": 10.132, "beta": 125.3}, "sites": [["Sr", "4e", 0.2603, 0.0445, 0.7474], ["Ca", "2a", 0, 0, 0], ["Sb", "2d", 0.5, 0, 0.5], ["O", "4e", 0.1824, 0.0303, 0.2693], ["O", "4e", 0.2696, 0.6934, 0.0407], ["O", "4e", 0.3607, 0.2321, 0.0503]], "relaxed_in": "r²SCAN", "starting_structure": "a calculated one from the Materials Project"}, "values": {"mean_charges_e": {"Sr": 1.63, "Ca": 1.58, "Sb": 3.05, "O": -1.32}, "charges_of_unlike_sites_e": {"O1": -1.3, "O2": -1.35, "O3": -1.29}, "mean_basin_volumes_Å3": {"Sr": 16.9, "Ca": 11.1, "Sb": 8.7, "O": 15.0}}, "ground_state": {"method": "r²SCAN", "program": "our DFT code", "energy_above_hull_meV_per_atom": 45, "magnetic_order": "ferromagnetic"}, "notes_on_the_results": {"notes": ["The remaining notes are on the crystal's structure and ground state.", "The crystal's carriers and moments are those of holes in its anions' p bands. A functional without exact exchange spreads such holes too far, and so can a hybrid on the same symmetric structure. A real crystal would probably trap them, on single anions or in bonds between two, and not be a magnetic metal."]}, "run_times": {"this_property": ["Our DFT code, r²SCAN single point with Bader charges (20 atoms, 300 k-points, spin-polarised): 79 s on 16 vCPUs (AMD EPYC)."]}}